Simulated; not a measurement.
{"material": "amorphous Sc₀.₆Ge₀.₄O₁.₂₄N₀.₃₁ on 4H-SiC", "family": "amorphous insulators on GaN and silicon carbide", "design": {"channel": "4H-SiC", "host": "Sc", "guest": "Ge", "share": 0.4, "nitrogen": 0.2}, "what": "one periodic stack of amorphous Sc₀.₆Ge₀.₄O₁.₂₄N₀.₃₁ and 4H-SiC(0001), with two interfaces", "formula": "Sc25C120Ge17H24N15O61Si120", "method": "Quenched from the melt with the learned potential PET-MAD, and partly relaxed in r²SCAN with the channel's inner planes held. The barriers use this stack's line-up, HSE06 edges for the channel, and dielectric-dependent PBE0 edges for the vibrating glass. The channel is two mirrored halves, whose backs are capped with hydrogen and face each other across a gap.", "check_against_measurements": {"summary": "Barriers for holes were compared with 18 photoemission values from three groups, mostly of simple oxides on GaN. A change of insulator within one group's values was 0.63 eV off, against 1.03 eV for predicting no change, but among the metal oxides alone it was hardly better than predicting no change. Barriers for electrons failed the same check (1.6 eV off, no better than no change), and oxynitrides, the interface's own dipole and the other properties are unchecked.", "properties": {"barrier for holes": {"bar": "missed, with an error in a change of 0.63 eV, where 0.5 was allowed and predicting no change gives 1.03", "least_change_taken_as_resolved": "0.65 eV"}}, "failed": {"barrier for electrons": "an error in a change of 1.63 eV, against a bar of 0.50 and 1.60 for predicting no change"}}, "known_limit": "Against 12 measured cases on GaN and SiC, ten of this method's conduction edges were within about 0.8 eV, as often high as low. MgO's was about 3 eV too low, and that of an oxide of Al and Ti 1.5 eV too high. So a change in the barrier for electrons between insulators was no better than predicting none.", "caveats": ["By our own rule, a cell is partly crystallised if its cations' strongest Bragg peak is over half a perfect crystal's. Glassy ones have 0.15 to 0.4 of it, and some lie between.", "The hybrid's gaps of these glasses can miss those of real films by about 2 eV either way. Silica's is 9.9 eV against a measured 8.9 (Afanas'ev and Stesmans, 2000), and MgO's barriers on GaN are 2.3 eV for holes and 0.1 for electrons, against a measured 1.2 and 2.8 (Supardan and colleagues, 2019)."], "quench_ps": 13.8, "partly_crystallised": false, "strongest_bragg_peak_of_the_cations": 0.246, "barriers_ev": {"electrons": 0.261, "holes": 1.324}, "r2scan_gap_at_one_k_point_ev": 2.829, "largest_force_left_ev_angstrom": 0.054, "structure_from_learned_potential": {"lattice_angstrom": [[9.228, 5.328, 0.0], [-9.228, 5.328, 0.0], [0.0, 0.0, 45.3]], "sites_fractional": [["Si", 0.9971, 0.5017, 0.6058], ["Si", 0.1636, 0.8367, 0.6063], ["Si", 0.0011, 0.0047, 0.6048], ["Si", 0.1648, 0.3368, 0.6066], ["Si", 0.3318, 0.6706, 0.6048], ["Si", 0.3381, 0.1773, 0.6066], ["Si", 0.5028, 0.5044, 0.6034], ["Si", 0.67, 0.8373, 0.6052], ["Si", 0.4982, 0.0004, 0.6061], ["Si", 0.6665, 0.3327, 0.6041], ["Si", 0.8314, 0.6667, 0.6051], ["Si", 0.8296, 0.1638, 0.603], ["C", 0.1645, 0.6697, 0.5921], ["C", 0.3313, 0.0047, 0.5926], ["C", 0.1694, 0.1719, 0.5923], ["C", 0.3327, 0.5027, 0.5917], ["C", 0.5009, 0.8352, 0.5916], ["C", 0.5016, 0.3372, 0.5909], ["C", 0.6675, 0.6705, 0.5908], ["C", 0.8344, 0.0004, 0.5903], ["C", 0.6639, 0.1656, 0.5903], ["C", 0.8323, 0.5006, 0.5909], ["C", 0.9991, 0.836, 0.5916], ["C", 0.9986, 0.3353, 0.5917], ["Si", 0.1661, 0.6674, 0.5498], ["Si", 0.3326, 0.001, 0.5502], ["Si", 0.1675, 0.1676, 0.5499], ["Si", 0.3329, 0.5003, 0.5496], ["Si", 0.5003, 0.8338, 0.5497], ["Si", 0.5, 0.3335, 0.5492], ["Si", 0.6669, 0.6675, 0.5492], ["Si", 0.8333, 0.9996, 0.549], ["Si", 0.6659, 0.1662, 0.5491], ["Si", 0.8332, 0.4999, 0.5494], ["Si", 0.0001, 0.8339, 0.5497], ["Si", 1.0, 0.334, 0.5497], ["C", 0.1667, 0.5, 0.5356], ["C", 0.3333, 0.8333, 0.5356], ["C", 0.1667, 1.0, 0.5356], ["C", 0.3333, 0.3333, 0.5356], ["C", 0.5, 0.6667, 0.5356], ["C", 0.5, 0.1667, 0.5356], ["C", 0.6667, 0.5, 0.5356], ["C", 0.8333, 0.8333, 0.5356], ["C", 0.6667, 1.0, 0.5356], ["C", 0.8333, 0.3333, 0.5356], ["C", 0.0, 0.6667, 0.5356], ["C", 0.0, 0.1667, 0.5356], ["Si", 0.1667, 0.5, 0.4938], ["Si", 0.3333, 0.8333, 0.4938], ["Si", 0.1667, 1.0, 0.4938], ["Si", 0.3333, 0.3333, 0.4938], ["Si", 0.5, 0.6667, 0.4938], ["Si", 0.5, 0.1667, 0.4938], ["Si", 0.6667, 0.5, 0.4938], ["Si", 0.8333, 0.8333, 0.4938], ["Si", 0.6667, 1.0, 0.4938], ["Si", 0.8333, 0.3333, 0.4938], ["Si", 0.0, 0.6667, 0.4938], ["Si", 0.0, 0.1667, 0.4938], ["C", 0.1667, 0.6667, 0.4799], ["C", 0.3333, 0.0, 0.4799], ["C", 0.1667, 0.1667, 0.4799], ["C", 0.3333, 0.5, 0.4799], ["C", 0.5, 0.8333, 0.4799], ["C", 0.5, 0.3333, 0.4799], ["C", 0.6667, 0.6667, 0.4799], ["C", 0.8333, 0.0, 0.4799], ["C", 0.6667, 0.1667, 0.4799], ["C", 0.8333, 0.5, 0.4799], ["C", 0.0, 0.8333, 0.4799], ["C", 0.0, 0.3333, 0.4799], ["Si", 0.1667, 0.6667, 0.4382], ["Si", 0.3333, 0.0, 0.4382], ["Si", 0.1667, 0.1667, 0.4382], ["Si", 0.3333, 0.5, 0.4382], ["Si", 0.5, 0.8333, 0.4382], ["Si", 0.5, 0.3333, 0.4382], ["Si", 0.6667, 0.6667, 0.4382], ["Si", 0.8333, 0.0, 0.4382], ["Si", 0.6667, 0.1667, 0.4382], ["Si", 0.8333, 0.5, 0.4382], ["Si", 0.0, 0.8333, 0.4382], ["Si", 0.0, 0.3333, 0.4382], ["C", 1.0, 0.5, 0.4244], ["C", 0.1667, 0.8333, 0.4244], ["C", 0.0, 0.0, 0.4244], ["C", 0.1667, 0.3333, 0.4244], ["C", 0.3333, 0.6667, 0.4244], ["C", 0.3333, 0.1667, 0.4244], ["C", 0.5, 0.5, 0.4244], ["C", 0.6667, 0.8333, 0.4244], ["C", 0.5, 1.0, 0.4244], ["C", 0.6667, 0.3333, 0.4244], ["C", 0.8333, 0.6667, 0.4244], ["C", 0.8333, 0.1667, 0.4244], ["Si", 1.0, 0.5, 0.3826], ["Si", 0.1667, 0.8333, 0.3826], ["Si", 0.0, 0.0, 0.3826], ["Si", 0.1667, 0.3333, 0.3826], ["Si", 0.3333, 0.6667, 0.3826], ["Si", 0.3333, 0.1667, 0.3826], ["Si", 0.5, 0.5, 0.3826], ["Si", 0.6667, 0.8333, 0.3826], ["Si", 0.5, 1.0, 0.3826], ["Si", 0.6667, 0.3333, 0.3826], ["Si", 0.8333, 0.6667, 0.3826], ["Si", 0.8333, 0.1667, 0.3826], ["C", 0.1667, 0.6667, 0.3687], ["C", 0.3333, 0.0, 0.3687], ["C", 0.1667, 0.1667, 0.3687], ["C", 0.3333, 0.5, 0.3687], ["C", 0.5, 0.8333, 0.3687], ["C", 0.5, 0.3333, 0.3687], ["C", 0.6667, 0.6667, 0.3687], ["C", 0.8333, 0.0, 0.3687], ["C", 0.6667, 0.1667, 0.3687], ["C", 0.8333, 0.5, 0.3687], ["C", 0.0, 0.8333, 0.3687], ["C", 0.0, 0.3333, 0.3687], ["H", 0.1667, 0.6667, 0.3451], ["H", 0.3333, 0.0, 0.3451], ["H", 0.1667, 0.1667, 0.3451], ["H", 0.3333, 0.5, 0.3451], ["H", 0.5, 0.8333, 0.3451], ["H", 0.5, 0.3333, 0.3451], ["H", 0.6667, 0.6667, 0.3451], ["H", 0.8333, 0.0, 0.3451], ["H", 0.6667, 0.1667, 0.3451], ["H", 0.8333, 0.5, 0.3451], ["H", 0.0, 0.8333, 0.3451], ["H", 0.0, 0.3333, 0.3451], ["Si", 0.0037, 0.5042, 0.9999], ["Si", 0.1664, 0.8339, 0.9999], ["Si", 0.0016, 0.9992, 0.9977], ["Si", 0.162, 0.3298, 0.9971], ["Si", 0.3337, 0.6651, 0.0002], ["Si", 0.3363, 0.1697, 0.9994], ["Si", 0.5009, 0.5005, 0.0013], ["Si", 0.6658, 0.8321, 0.0007], ["Si", 0.4989, 0.9988, 0.0008], ["Si", 0.6697, 0.334, 0.0014], ["Si", 0.8335, 0.6677, 0.9996], ["Si", 0.8326, 0.1655, 0.0005], ["C", 0.1694, 0.6685, 0.0141], ["C", 0.3339, 0.002, 0.0134], ["C", 0.1671, 0.166, 0.0124], ["C", 0.3305, 0.4967, 0.0136], ["C", 0.4997, 0.8327, 0.014], ["C", 0.502, 0.334, 0.0141], ["C", 0.6668, 0.6675, 0.0145], ["C", 0.8347, 0.9994, 0.013], ["C", 0.6666, 0.1654, 0.0147], ["C", 0.8355, 0.5015, 0.0137], ["C", 0.0001, 0.8344, 0.0136], ["C", 0.9987, 0.3333, 0.0131], ["Si", 0.1672, 0.6669, 0.0556], ["Si", 0.3332, 0.0005, 0.0554], ["Si", 0.1666, 0.1665, 0.0547], ["Si", 0.3321, 0.4989, 0.0552], ["Si", 0.4998, 0.833, 0.0557], ["Si", 0.5, 0.3333, 0.0558], ["Si", 0.6668, 0.667, 0.0558], ["Si", 0.834, 0.9998, 0.0553], ["Si", 0.6668, 0.1665, 0.056], ["Si", 0.834, 0.5005, 0.0555], ["Si", 0.0001, 0.8339, 0.0552], ["Si", 0.0001, 0.3335, 0.0551], ["C", 0.1667, 0.5, 0.0694], ["C", 0.3333, 0.8333, 0.0694], ["C", 0.1667, 1.0, 0.0694], ["C", 0.3333, 0.3333, 0.0694], ["C", 0.5, 0.6667, 0.0694], ["C", 0.5, 0.1667, 0.0694], ["C", 0.6667, 0.5, 0.0694], ["C", 0.8333, 0.8333, 0.0694], ["C", 0.6667, 1.0, 0.0694], ["C", 0.8333, 0.3333, 0.0694], ["C", 0.0, 0.6667, 0.0694], ["C", 0.0, 0.1667, 0.0694], ["Si", 0.1667, 0.5, 0.1112], ["Si", 0.3333, 0.8333, 0.1112], ["Si", 0.1667, 1.0, 0.1112], ["Si", 0.3333, 0.3333, 0.1112], ["Si", 0.5, 0.6667, 0.1112], ["Si", 0.5, 0.1667, 0.1112], ["Si", 0.6667, 0.5, 0.1112], ["Si", 0.8333, 0.8333, 0.1112], ["Si", 0.6667, 1.0, 0.1112], ["Si", 0.8333, 0.3333, 0.1112], ["Si", 0.0, 0.6667, 0.1112], ["Si", 0.0, 0.1667, 0.1112], ["C", 0.1667, 0.6667, 0.1251], ["C", 0.3333, 0.0, 0.1251], ["C", 0.1667, 0.1667, 0.1251], ["C", 0.3333, 0.5, 0.1251], ["C", 0.5, 0.8333, 0.1251], ["C", 0.5, 0.3333, 0.1251], ["C", 0.6667, 0.6667, 0.1251], ["C", 0.8333, 0.0, 0.1251], ["C", 0.6667, 0.1667, 0.1251], ["C", 0.8333, 0.5, 0.1251], ["C", 0.0, 0.8333, 0.1251], ["C", 0.0, 0.3333, 0.1251], ["Si", 0.1667, 0.6667, 0.1668], ["Si", 0.3333, 0.0, 0.1668], ["Si", 0.1667, 0.1667, 0.1668], ["Si", 0.3333, 0.5, 0.1668], ["Si", 0.5, 0.8333, 0.1668], ["Si", 0.5, 0.3333, 0.1668], ["Si", 0.6667, 0.6667, 0.1668], ["Si", 0.8333, 0.0, 0.1668], ["Si", 0.6667, 0.1667, 0.1668], ["Si", 0.8333, 0.5, 0.1668], ["Si", 0.0, 0.8333, 0.1668], ["Si", 0.0, 0.3333, 0.1668], ["C", 1.0, 0.5, 0.1805], ["C", 0.1667, 0.8333, 0.1805], ["C", 0.0, 0.0, 0.1805], ["C", 0.1667, 0.3333, 0.1805], ["C", 0.3333, 0.6667, 0.1805], ["C", 0.3333, 0.1667, 0.1805], ["C", 0.5, 0.5, 0.1805], ["C", 0.6667, 0.8333, 0.1805], ["C", 0.5, 1.0, 0.1805], ["C", 0.6667, 0.3333, 0.1805], ["C", 0.8333, 0.6667, 0.1805], ["C", 0.8333, 0.1667, 0.1805], ["Si", 1.0, 0.5, 0.2223], ["Si", 0.1667, 0.8333, 0.2223], ["Si", 0.0, 0.0, 0.2223], ["Si", 0.1667, 0.3333, 0.2223], ["Si", 0.3333, 0.6667, 0.2223], ["Si", 0.3333, 0.1667, 0.2223], ["Si", 0.5, 0.5, 0.2223], ["Si", 0.6667, 0.8333, 0.2223], ["Si", 0.5, 1.0, 0.2223], ["Si", 0.6667, 0.3333, 0.2223], ["Si", 0.8333, 0.6667, 0.2223], ["Si", 0.8333, 0.1667, 0.2223], ["C", 0.1667, 0.6667, 0.2363], ["C", 0.3333, 0.0, 0.2363], ["C", 0.1667, 0.1667, 0.2363], ["C", 0.3333, 0.5, 0.2363], ["C", 0.5, 0.8333, 0.2363], ["C", 0.5, 0.3333, 0.2363], ["C", 0.6667, 0.6667, 0.2363], ["C", 0.8333, 0.0, 0.2363], ["C", 0.6667, 0.1667, 0.2363], ["C", 0.8333, 0.5, 0.2363], ["C", 0.0, 0.8333, 0.2363], ["C", 0.0, 0.3333, 0.2363], ["H", 0.1667, 0.6667, 0.2599], ["H", 0.3333, 0.0, 0.2599], ["H", 0.1667, 0.1667, 0.2599], ["H", 0.3333, 0.5, 0.2599], ["H", 0.5, 0.8333, 0.2599], ["H", 0.5, 0.3333, 0.2599], ["H", 0.6667, 0.6667, 0.2599], ["H", 0.8333, 0.0, 0.2599], ["H", 0.6667, 0.1667, 0.2599], ["H", 0.8333, 0.5, 0.2599], ["H", 0.0, 0.8333, 0.2599], ["H", 0.0, 0.3333, 0.2599], ["O", 0.1646, 0.3408, 0.6424], ["N", 0.4835, 0.9906, 0.6432], ["O", 0.7304, 0.6338, 0.7364], ["Ge", 0.4849, 0.1352, 0.663], ["O", 0.6324, 0.2007, 0.6899], ["Sc", 0.1261, 0.8759, 0.8368], ["O", 0.6612, 0.3161, 0.6402], ["O", 0.033, 0.5038, 0.86], ["Ge", 0.4224, 0.3425, 0.9413], ["O", 0.0541, 0.1702, 0.7563], ["O", 0.3506, 0.1826, 0.9624], ["O", 0.8758, 0.1064, 0.9037], ["Ge", 0.4952, 0.6605, 0.9445], ["O", 0.8123, 0.1514, 0.9635], ["Ge", 0.6351, 0.7526, 0.7889], ["O", 0.1684, 0.8339, 0.9644], ["Ge", 0.0604, 0.5873, 0.7907], ["O", 0.5559, 0.3909, 0.9118], ["Sc", 0.3794, 0.9457, 0.8921], ["O", 0.3339, 0.0165, 0.6893], ["Sc", 0.1499, 0.3524, 0.6857], ["O", 0.8413, 0.1608, 0.8308], ["O", 0.1471, 0.2957, 0.8715], ["O", 0.3321, 0.6789, 0.6414], ["O", 0.1509, 0.8331, 0.6436], ["N", 0.3392, 0.6646, 0.9617], ["O", 0.8124, 0.9005, 0.7789], ["Sc", 0.8827, 0.8436, 0.7307], ["O", 0.9056, 0.251, 0.7773], ["O", 0.5143, 0.5162, 0.6402], ["O", 0.2545, 0.021, 0.8986], ["N", 0.5227, 0.3815, 0.7021], ["Sc", 0.316, 0.8269, 0.6726], ["O", 0.9024, 0.8278, 0.913], ["Sc", 0.4921, 0.6824, 0.664], ["Ge", 0.6739, 0.3637, 0.711], ["Ge", 0.1876, 0.628, 0.8797], ["O", 0.478, 0.8094, 0.6944], ["N", 0.5066, 0.5065, 0.9633], ["O", 0.2614, 0.8053, 0.8567], ["Ge", 0.5401, 0.1249, 0.7629], ["O", 0.9952, 0.9961, 0.9612], ["Sc", 0.9482, 0.0889, 0.8005], ["N", 0.3584, 0.2008, 0.6468], ["O", 0.1732, 0.7721, 0.801], ["O", 0.5096, 0.009, 0.9643], ["Sc", 0.4984, 0.2029, 0.8371], ["Sc", 0.1527, 0.0154, 0.6716], ["O", 0.6661, 0.3419, 0.7502], ["Ge", 0.7988, 0.2654, 0.8054], ["Sc", 0.9655, 0.6727, 0.6706], ["Sc", 0.564, 0.8866, 0.7327], ["O", 0.9603, 0.8517, 0.6893], ["N", 0.1538, 0.7142, 0.7047], ["Ge", 0.024, 0.5499, 0.723], ["Ge", 0.6614, 0.1627, 0.9493], ["O", 0.7873, 0.9581, 0.715], ["N", 0.5709, 0.6673, 0.9095], ["Ge", 0.1955, 0.2335, 0.841], ["Sc", 0.4069, 0.4863, 0.8812], ["O", 0.68, 0.8406, 0.6421], ["Ge", 0.6918, 0.3509, 0.899], ["Sc", 0.2086, 0.8476, 0.7481], ["O", 0.1891, 0.5329, 0.7842], ["Sc", 0.8303, 0.3146, 0.6637], ["Sc", 0.1056, 0.8857, 0.9268], ["Sc", 0.8304, 0.9446, 0.9318], ["N", 0.9941, 0.625, 0.7569], ["O", 0.0712, 0.045, 0.8323], ["Sc", 0.8426, 0.0081, 0.6682], ["N", 0.716, 0.3415, 0.8592], ["O", 0.1684, 0.1786, 0.697], ["O", 0.6694, 0.3199, 0.9649], ["N", 0.6041, 0.1747, 0.8006], ["O", 0.8392, 0.5189, 0.9073], ["O", 0.8199, 0.1476, 0.6389], ["Ge", 0.4262, 0.379, 0.6691], ["O", 0.536, 0.0302, 0.8578], ["O", 0.8309, 0.6602, 0.6405], ["O", 0.426, 0.9155, 0.7628], ["O", 0.1439, 0.3163, 0.9619], ["O", 0.9219, 0.2168, 0.689], ["O", 0.3333, 0.6075, 0.8686], ["O", 0.0932, 0.9435, 0.7448], ["O", 0.5508, 0.8138, 0.8128], ["O", 0.0183, 0.5206, 0.964], ["O", 0.3277, 0.0299, 0.8236], ["O", 0.0025, 0.0161, 0.6413], ["Sc", 0.2331, 0.162, 0.7383], ["O", 0.3821, 0.1222, 0.7521], ["Ge", 0.8819, 0.5166, 0.8489], ["Sc", 0.7449, 0.6237, 0.9249], ["N", 0.6397, 0.167, 0.9106], ["O", 0.0734, 0.4068, 0.7301], ["O", 0.3864, 0.3161, 0.8464], ["O", 0.9852, 0.4995, 0.6424], ["N", 0.8808, 0.467, 0.8087], ["Sc", 0.4138, 0.8897, 0.82], ["Ge", 0.1726, 0.6201, 0.9413], ["Ge", 0.1538, 0.3646, 0.7693], ["O", 0.9357, 0.6994, 0.847], ["O", 0.3157, 0.382, 0.7534], ["O", 0.5374, 0.712, 0.7543], ["O", 0.1492, 0.2853, 0.8066], ["N", 0.8619, 0.4727, 0.6986], ["N", 0.2018, 0.7478, 0.9117], ["Sc", 0.0911, 0.2833, 0.9165], ["O", 0.1334, 0.4847, 0.9133], ["N", 0.3704, 0.4973, 0.6897], ["Sc", 0.7659, 0.5403, 0.7713], ["O", 0.6562, 0.604, 0.797], ["Sc", 0.4904, 0.5252, 0.7299], ["Sc", 0.8814, 0.1733, 0.7327], ["Sc", 0.7489, 0.1361, 0.872], ["O", 0.3046, 0.3449, 0.9155], ["O", 0.6548, 0.8227, 0.9637], ["O", 0.8293, 0.6678, 0.9644], ["O", 0.6703, 0.1028, 0.7416]]}, "structure_after_r2scan": {"lattice_angstrom": [[9.228, 5.328, 0.0], [-9.228, 5.328, 0.0], [0.0, 0.0, 45.3]], "sites_fractional": [["Si", 0.9967, 0.4997, 0.6056], ["Si", 0.1632, 0.8343, 0.6062], ["Si", 0.0005, 0.0028, 0.6049], ["Si", 0.1645, 0.3348, 0.6067], ["Si", 0.332, 0.6687, 0.6048], ["Si", 0.3379, 0.1753, 0.6064], ["Si", 0.5024, 0.5025, 0.6033], ["Si", 0.6691, 0.8352, 0.6049], ["Si", 0.4978, 0.9987, 0.6061], ["Si", 0.6669, 0.3318, 0.604], ["Si", 0.8311, 0.665, 0.6052], ["Si", 0.8293, 0.1622, 0.6029], ["C", 0.1647, 0.6679, 0.5922], ["C", 0.3309, 0.0027, 0.5926], ["C", 0.1687, 0.1701, 0.5923], ["C", 0.3323, 0.5009, 0.5918], ["C", 0.5005, 0.8337, 0.5915], ["C", 0.5016, 0.3359, 0.5908], ["C", 0.6672, 0.6687, 0.5908], ["C", 0.8341, 0.999, 0.5903], ["C", 0.6639, 0.1644, 0.5902], ["C", 0.8324, 0.4998, 0.5908], ["C", 0.9989, 0.8345, 0.5917], ["C", 0.9985, 0.3336, 0.5917], ["Si", 0.166, 0.6669, 0.5498], ["Si", 0.3324, 0.0007, 0.5501], ["Si", 0.1674, 0.1673, 0.55], ["Si", 0.3328, 0.5, 0.5497], ["Si", 0.5004, 0.8336, 0.5497], ["Si", 0.5001, 0.3333, 0.5492], ["Si", 0.6669, 0.6672, 0.5493], ["Si", 0.8332, 0.9992, 0.549], ["Si", 0.6658, 0.1659, 0.5492], ["Si", 0.8332, 0.4997, 0.5494], ["Si", 0.0, 0.8336, 0.5498], ["Si", 0.9999, 0.3337, 0.5497], ["C", 0.1667, 0.5, 0.5356], ["C", 0.3333, 0.8333, 0.5356], ["C", 0.1667, 1.0, 0.5356], ["C", 0.3333, 0.3333, 0.5356], ["C", 0.5, 0.6667, 0.5356], ["C", 0.5, 0.1667, 0.5356], ["C", 0.6667, 0.5, 0.5356], ["C", 0.8333, 0.8333, 0.5356], ["C", 0.6667, 1.0, 0.5356], ["C", 0.8333, 0.3333, 0.5356], ["C", 0.0, 0.6667, 0.5356], ["C", 0.0, 0.1667, 0.5356], ["Si", 0.1667, 0.5, 0.4938], ["Si", 0.3333, 0.8333, 0.4938], ["Si", 0.1667, 1.0, 0.4938], ["Si", 0.3333, 0.3333, 0.4938], ["Si", 0.5, 0.6667, 0.4938], ["Si", 0.5, 0.1667, 0.4938], ["Si", 0.6667, 0.5, 0.4938], ["Si", 0.8333, 0.8333, 0.4938], ["Si", 0.6667, 1.0, 0.4938], ["Si", 0.8333, 0.3333, 0.4938], ["Si", 0.0, 0.6667, 0.4938], ["Si", 0.0, 0.1667, 0.4938], ["C", 0.1667, 0.6667, 0.4799], ["C", 0.3333, 0.0, 0.4799], ["C", 0.1667, 0.1667, 0.4799], ["C", 0.3333, 0.5, 0.4799], ["C", 0.5, 0.8333, 0.4799], ["C", 0.5, 0.3333, 0.4799], ["C", 0.6667, 0.6667, 0.4799], ["C", 0.8333, 0.0, 0.4799], ["C", 0.6667, 0.1667, 0.4799], ["C", 0.8333, 0.5, 0.4799], ["C", 0.0, 0.8333, 0.4799], ["C", 0.0, 0.3333, 0.4799], ["Si", 0.1667, 0.6667, 0.4382], ["Si", 0.3333, 0.0, 0.4382], ["Si", 0.1667, 0.1667, 0.4382], ["Si", 0.3333, 0.5, 0.4382], ["Si", 0.5, 0.8333, 0.4382], ["Si", 0.5, 0.3333, 0.4382], ["Si", 0.6667, 0.6667, 0.4382], ["Si", 0.8333, 0.0, 0.4382], ["Si", 0.6667, 0.1667, 0.4382], ["Si", 0.8333, 0.5, 0.4382], ["Si", 0.0, 0.8333, 0.4382], ["Si", 0.0, 0.3333, 0.4382], ["C", 1.0, 0.5, 0.4244], ["C", 0.1667, 0.8333, 0.4244], ["C", 0.0, 0.0, 0.4244], ["C", 0.1667, 0.3333, 0.4244], ["C", 0.3333, 0.6667, 0.4244], ["C", 0.3333, 0.1667, 0.4244], ["C", 0.5, 0.5, 0.4244], ["C", 0.6667, 0.8333, 0.4244], ["C", 0.5, 1.0, 0.4244], ["C", 0.6667, 0.3333, 0.4244], ["C", 0.8333, 0.6667, 0.4244], ["C", 0.8333, 0.1667, 0.4244], ["Si", 1.0, 0.5, 0.3826], ["Si", 0.1667, 0.8333, 0.3826], ["Si", 0.0, 0.0, 0.3826], ["Si", 0.1667, 0.3333, 0.3826], ["Si", 0.3333, 0.6667, 0.3826], ["Si", 0.3333, 0.1667, 0.3826], ["Si", 0.5, 0.5, 0.3826], ["Si", 0.6667, 0.8333, 0.3826], ["Si", 0.5, 1.0, 0.3826], ["Si", 0.6667, 0.3333, 0.3826], ["Si", 0.8333, 0.6667, 0.3826], ["Si", 0.8333, 0.1667, 0.3826], ["C", 0.1667, 0.6667, 0.3687], ["C", 0.3333, 0.0, 0.3687], ["C", 0.1667, 0.1667, 0.3687], ["C", 0.3333, 0.5, 0.3687], ["C", 0.5, 0.8333, 0.3687], ["C", 0.5, 0.3333, 0.3687], ["C", 0.6667, 0.6667, 0.3687], ["C", 0.8333, 0.0, 0.3687], ["C", 0.6667, 0.1667, 0.3687], ["C", 0.8333, 0.5, 0.3687], ["C", 0.0, 0.8333, 0.3687], ["C", 0.0, 0.3333, 0.3687], ["H", 0.1667, 0.6667, 0.3451], ["H", 0.3333, 0.0, 0.3451], ["H", 0.1667, 0.1667, 0.3451], ["H", 0.3333, 0.5, 0.3451], ["H", 0.5, 0.8333, 0.3451], ["H", 0.5, 0.3333, 0.3451], ["H", 0.6667, 0.6667, 0.3451], ["H", 0.8333, 0.0, 0.3451], ["H", 0.6667, 0.1667, 0.3451], ["H", 0.8333, 0.5, 0.3451], ["H", 0.0, 0.8333, 0.3451], ["H", 0.0, 0.3333, 0.3451], ["Si", 0.0033, 0.5018, 0.9995], ["Si", 0.1654, 0.8336, 0.9986], ["Si", 0.0006, 0.9989, 0.9979], ["Si", 0.1633, 0.329, 0.9977], ["Si", 0.3332, 0.6638, 0.0005], ["Si", 0.3362, 0.1668, 0.9999], ["Si", 0.5008, 0.498, 0.0016], ["Si", 0.6648, 0.8297, 0.0007], ["Si", 0.499, 0.9974, 0.0008], ["Si", 0.6692, 0.3326, 0.0015], ["Si", 0.8342, 0.6664, 0.9994], ["Si", 0.8326, 0.1642, 0.0007], ["C", 0.1682, 0.6679, 0.0135], ["C", 0.3331, 0.9991, 0.0132], ["C", 0.1674, 0.1649, 0.0126], ["C", 0.3313, 0.4961, 0.0137], ["C", 0.4996, 0.8315, 0.0139], ["C", 0.5018, 0.3321, 0.0143], ["C", 0.6672, 0.6658, 0.0143], ["C", 0.8334, 0.9978, 0.013], ["C", 0.6666, 0.1644, 0.0147], ["C", 0.8356, 0.5001, 0.0135], ["C", 0.0001, 0.8337, 0.0132], ["C", 0.9991, 0.3322, 0.0131], ["Si", 0.1669, 0.667, 0.0553], ["Si", 0.3328, 0.9996, 0.0553], ["Si", 0.1666, 0.1661, 0.0548], ["Si", 0.3323, 0.4987, 0.0553], ["Si", 0.4997, 0.8328, 0.0557], ["Si", 0.5, 0.333, 0.0559], ["Si", 0.667, 0.6667, 0.0557], ["Si", 0.8335, 0.9993, 0.0553], ["Si", 0.6667, 0.1663, 0.056], ["Si", 0.8341, 0.5002, 0.0554], ["Si", 0.0001, 0.8337, 0.055], ["Si", 0.9999, 0.3332, 0.0551], ["C", 0.1667, 0.5, 0.0694], ["C", 0.3333, 0.8333, 0.0694], ["C", 0.1667, 1.0, 0.0694], ["C", 0.3333, 0.3333, 0.0694], ["C", 0.5, 0.6667, 0.0694], ["C", 0.5, 0.1667, 0.0694], ["C", 0.6667, 0.5, 0.0694], ["C", 0.8333, 0.8333, 0.0694], ["C", 0.6667, 1.0, 0.0694], ["C", 0.8333, 0.3333, 0.0694], ["C", 0.0, 0.6667, 0.0694], ["C", 0.0, 0.1667, 0.0694], ["Si", 0.1667, 0.5, 0.1112], ["Si", 0.3333, 0.8333, 0.1112], ["Si", 0.1667, 1.0, 0.1112], ["Si", 0.3333, 0.3333, 0.1112], ["Si", 0.5, 0.6667, 0.1112], ["Si", 0.5, 0.1667, 0.1112], ["Si", 0.6667, 0.5, 0.1112], ["Si", 0.8333, 0.8333, 0.1112], ["Si", 0.6667, 1.0, 0.1112], ["Si", 0.8333, 0.3333, 0.1112], ["Si", 0.0, 0.6667, 0.1112], ["Si", 0.0, 0.1667, 0.1112], ["C", 0.1667, 0.6667, 0.1251], ["C", 0.3333, 0.0, 0.1251], ["C", 0.1667, 0.1667, 0.1251], ["C", 0.3333, 0.5, 0.1251], ["C", 0.5, 0.8333, 0.1251], ["C", 0.5, 0.3333, 0.1251], ["C", 0.6667, 0.6667, 0.1251], ["C", 0.8333, 0.0, 0.1251], ["C", 0.6667, 0.1667, 0.1251], ["C", 0.8333, 0.5, 0.1251], ["C", 0.0, 0.8333, 0.1251], ["C", 0.0, 0.3333, 0.1251], ["Si", 0.1667, 0.6667, 0.1668], ["Si", 0.3333, 0.0, 0.1668], ["Si", 0.1667, 0.1667, 0.1668], ["Si", 0.3333, 0.5, 0.1668], ["Si", 0.5, 0.8333, 0.1668], ["Si", 0.5, 0.3333, 0.1668], ["Si", 0.6667, 0.6667, 0.1668], ["Si", 0.8333, 0.0, 0.1668], ["Si", 0.6667, 0.1667, 0.1668], ["Si", 0.8333, 0.5, 0.1668], ["Si", 0.0, 0.8333, 0.1668], ["Si", 0.0, 0.3333, 0.1668], ["C", 1.0, 0.5, 0.1805], ["C", 0.1667, 0.8333, 0.1805], ["C", 0.0, 0.0, 0.1805], ["C", 0.1667, 0.3333, 0.1805], ["C", 0.3333, 0.6667, 0.1805], ["C", 0.3333, 0.1667, 0.1805], ["C", 0.5, 0.5, 0.1805], ["C", 0.6667, 0.8333, 0.1805], ["C", 0.5, 1.0, 0.1805], ["C", 0.6667, 0.3333, 0.1805], ["C", 0.8333, 0.6667, 0.1805], ["C", 0.8333, 0.1667, 0.1805], ["Si", 1.0, 0.5, 0.2223], ["Si", 0.1667, 0.8333, 0.2223], ["Si", 0.0, 0.0, 0.2223], ["Si", 0.1667, 0.3333, 0.2223], ["Si", 0.3333, 0.6667, 0.2223], ["Si", 0.3333, 0.1667, 0.2223], ["Si", 0.5, 0.5, 0.2223], ["Si", 0.6667, 0.8333, 0.2223], ["Si", 0.5, 1.0, 0.2223], ["Si", 0.6667, 0.3333, 0.2223], ["Si", 0.8333, 0.6667, 0.2223], ["Si", 0.8333, 0.1667, 0.2223], ["C", 0.1667, 0.6667, 0.2363], ["C", 0.3333, 0.0, 0.2363], ["C", 0.1667, 0.1667, 0.2363], ["C", 0.3333, 0.5, 0.2363], ["C", 0.5, 0.8333, 0.2363], ["C", 0.5, 0.3333, 0.2363], ["C", 0.6667, 0.6667, 0.2363], ["C", 0.8333, 0.0, 0.2363], ["C", 0.6667, 0.1667, 0.2363], ["C", 0.8333, 0.5, 0.2363], ["C", 0.0, 0.8333, 0.2363], ["C", 0.0, 0.3333, 0.2363], ["H", 0.1667, 0.6667, 0.2599], ["H", 0.3333, 0.0, 0.2599], ["H", 0.1667, 0.1667, 0.2599], ["H", 0.3333, 0.5, 0.2599], ["H", 0.5, 0.8333, 0.2599], ["H", 0.5, 0.3333, 0.2599], ["H", 0.6667, 0.6667, 0.2599], ["H", 0.8333, 0.0, 0.2599], ["H", 0.6667, 0.1667, 0.2599], ["H", 0.8333, 0.5, 0.2599], ["H", 0.0, 0.8333, 0.2599], ["H", 0.0, 0.3333, 0.2599], ["O", 0.1639, 0.3365, 0.6425], ["N", 0.4837, 0.9882, 0.6433], ["O", 0.731, 0.624, 0.7364], ["Ge", 0.4825, 0.1308, 0.6631], ["O", 0.6318, 0.1967, 0.6896], ["Sc", 0.1304, 0.8791, 0.8441], ["O", 0.6629, 0.3149, 0.6401], ["O", 0.0251, 0.4831, 0.8615], ["Ge", 0.4222, 0.3348, 0.942], ["O", 0.0509, 0.1589, 0.7561], ["O", 0.3541, 0.177, 0.9631], ["O", 0.8747, 0.0983, 0.904], ["Ge", 0.4898, 0.653, 0.9448], ["O", 0.8135, 0.1509, 0.9636], ["Ge", 0.6344, 0.744, 0.7889], ["O", 0.164, 0.8363, 0.9628], ["Ge", 0.0628, 0.5793, 0.7908], ["O", 0.5545, 0.3819, 0.9122], ["Sc", 0.3661, 0.9227, 0.8895], ["O", 0.3325, 0.0121, 0.6891], ["Sc", 0.1483, 0.3438, 0.686], ["O", 0.8385, 0.1518, 0.8311], ["O", 0.1479, 0.2845, 0.8721], ["O", 0.3343, 0.6765, 0.6414], ["O", 0.1509, 0.8287, 0.6435], ["N", 0.3389, 0.6616, 0.962], ["O", 0.8095, 0.8929, 0.7777], ["Sc", 0.882, 0.8354, 0.7309], ["O", 0.9053, 0.2418, 0.7776], ["O", 0.5125, 0.5121, 0.6401], ["O", 0.2071, 0.9637, 0.8884], ["N", 0.5266, 0.3798, 0.7011], ["Sc", 0.317, 0.8224, 0.6728], ["O", 0.8851, 0.8136, 0.9132], ["Sc", 0.4932, 0.6782, 0.6642], ["Ge", 0.6758, 0.3601, 0.7108], ["Ge", 0.1886, 0.6065, 0.8784], ["O", 0.4793, 0.8043, 0.6945], ["N", 0.5076, 0.5017, 0.9632], ["O", 0.2634, 0.783, 0.8555], ["Ge", 0.541, 0.118, 0.7633], ["O", 0.9904, 0.9998, 0.9615], ["Sc", 0.945, 0.078, 0.8006], ["N", 0.3585, 0.1975, 0.6466], ["O", 0.1792, 0.7636, 0.7999], ["O", 0.5119, 0.0068, 0.9642], ["Sc", 0.4985, 0.1898, 0.8376], ["Sc", 0.1498, 0.0073, 0.6716], ["O", 0.6614, 0.3337, 0.7499], ["Ge", 0.8003, 0.2593, 0.8058], ["Sc", 0.9645, 0.6654, 0.6702], ["Sc", 0.5646, 0.8783, 0.7331], ["O", 0.9618, 0.8434, 0.6897], ["N", 0.1567, 0.7097, 0.7052], ["Ge", 0.0266, 0.5443, 0.7231], ["Ge", 0.6624, 0.1619, 0.9496], ["O", 0.7857, 0.9495, 0.7145], ["N", 0.5521, 0.6475, 0.9093], ["Ge", 0.192, 0.2222, 0.8411], ["Sc", 0.3915, 0.4598, 0.8815], ["O", 0.6778, 0.8371, 0.6419], ["Ge", 0.6956, 0.3487, 0.8992], ["Sc", 0.2093, 0.841, 0.7506], ["O", 0.1882, 0.5205, 0.7841], ["Sc", 0.8285, 0.3099, 0.6634], ["Sc", 0.0779, 0.8359, 0.9238], ["Sc", 0.8277, 0.9395, 0.9333], ["N", 0.9933, 0.6144, 0.7571], ["O", 0.0671, 0.0352, 0.8327], ["Sc", 0.8397, 0.004, 0.6678], ["N", 0.7157, 0.3365, 0.8594], ["O", 0.1667, 0.1701, 0.6973], ["O", 0.6688, 0.3187, 0.9649], ["N", 0.6063, 0.172, 0.8006], ["O", 0.8379, 0.5209, 0.9077], ["O", 0.8194, 0.1448, 0.6388], ["Ge", 0.4257, 0.374, 0.6688], ["O", 0.5334, 0.0212, 0.8589], ["O", 0.8304, 0.6581, 0.6406], ["O", 0.4292, 0.9074, 0.7644], ["O", 0.1501, 0.319, 0.9623], ["O", 0.92, 0.2094, 0.689], ["O", 0.328, 0.5828, 0.865], ["O", 0.0913, 0.9334, 0.7454], ["O", 0.5507, 0.8063, 0.8125], ["O", 0.0176, 0.514, 0.9632], ["O", 0.3264, 0.016, 0.8246], ["O", 0.0007, 0.0119, 0.6414], ["Sc", 0.2301, 0.1496, 0.7385], ["O", 0.3784, 0.1065, 0.7523], ["Ge", 0.883, 0.5087, 0.8492], ["Sc", 0.7276, 0.6101, 0.9263], ["N", 0.6459, 0.1671, 0.9109], ["O", 0.0733, 0.3979, 0.73], ["O", 0.3822, 0.2994, 0.8468], ["O", 0.9836, 0.4958, 0.6422], ["N", 0.8846, 0.4606, 0.8092], ["Sc", 0.4039, 0.8715, 0.818], ["Ge", 0.1735, 0.6004, 0.9407], ["Ge", 0.1511, 0.3525, 0.7693], ["O", 0.9429, 0.6928, 0.8488], ["O", 0.3136, 0.3693, 0.7533], ["O", 0.5364, 0.7014, 0.7542], ["O", 0.148, 0.2715, 0.8062], ["N", 0.8642, 0.4658, 0.6987], ["N", 0.1979, 0.7246, 0.9106], ["Sc", 0.0886, 0.2637, 0.9184], ["O", 0.1472, 0.469, 0.913], ["N", 0.3692, 0.4903, 0.6898], ["Sc", 0.7658, 0.5307, 0.7715], ["O", 0.6595, 0.5982, 0.7969], ["Sc", 0.4881, 0.5155, 0.73], ["Sc", 0.8798, 0.1642, 0.7328], ["Sc", 0.7481, 0.126, 0.8727], ["O", 0.2959, 0.3091, 0.9155], ["O", 0.6514, 0.8153, 0.9634], ["O", 0.8328, 0.6669, 0.964], ["O", 0.6696, 0.0955, 0.7414]]}, "definitions": "The barrier for holes is the channel's valence edge less the insulator's, and that for electrons is the insulator's conduction edge less the channel's. By our own rule, the glass's valence edge passes over one filled level for every 20 anions, which in oxides usually puts it 0.2 to 0.7 eV under the highest, and with nitrogen can put it further. Its conduction edge passes over up to as many empty levels that are spread over fewer than ten atoms.", "run_times": ["r²SCAN and HSE06 on the channel's crystal (8 atoms): 8 s on 16 vCPUs (Intel Xeon).", "melt, quench and vibrations of the glass with PET-MAD, 6 runs (114 atoms): 2,421 to 2,830 s each on 4 vCPUs (AMD EPYC).", "r²SCAN relaxation of the glass in the DFT code, 6 runs (114 atoms): 245 to 804 s each on 16 vCPUs (AMD EPYC, Intel Xeon).", "levels of the glass in the DFT code, once with HSE06 and twice with dielectric-dependent PBE0, 6 runs (114 atoms): 308 to 1,534 s each on 16 vCPUs (AMD EPYC, Intel Xeon).", "melt and quench of the insulator on the channel with PET-MAD, 10 runs (286 atoms): 560 to 1,545 s each on 16 vCPUs (AMD EPYC, Intel Xeon).", "r²SCAN relaxation of the stack in the DFT code, 10 runs (382 atoms): 212 to 466 s each on 16 vCPUs (AMD EPYC, Intel Xeon)."]}